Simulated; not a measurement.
{"formula": "LaRhAgGa2", "space_group": "P4/nmm", "property": "plasma frequency and Fermi velocity", "method": {"name": "r²SCAN", "program": "The DFT code and BoltzTraP2 26.3.1", "known_error": "In our tests on 28 metals, its plasma frequencies missed the measured ones by 13% in the median and were mostly too high, most of all in the magnets Fe and FeSn, at 1.7 and 2.6 times the measured."}, "notes": ["BoltzTraP2 interpolated the bands from 252 irreducible k-points. The sums over the Fermi surface are at 300 K, without spin–orbit coupling. The plasma frequency is Drude's, unscreened. All electrons are taken to have one mean free path λ, which isn't calculated. Correlations that make electrons heavier are left out."], "values": {"plasma_frequency_eV": 4.37, "rms_fermi_velocity_1e5_m_per_s": 5.36, "resistivity_times_mean_free_path_1e-16_ohm_m2": 15.6, "lowest_plasma_frequency_eV": 3.81, "highest_plasma_frequency_eV": 4.62, "resistivity_times_mean_free_path_along_best_axis_1e-16_ohm_m2": 14.3, "resistivity_times_mean_free_path_along_worst_axis_1e-16_ohm_m2": 19.4}, "structure": {"origin_choice": 2, "cell": {"a": 4.362, "c": 10.525}, "sites": [["La", "2c", 0.25, 0.25, 0.234], ["Rh", "2a", 0.75, 0.25, 0], ["Ag", "2c", 0.25, 0.25, 0.6405], ["Ga", "2b", 0.75, 0.25, 0.5], ["Ga", "2c", 0.25, 0.25, 0.8887]], "relaxed_in": "r²SCAN", "starting_structure": "a calculated one from the Open Quantum Materials Database"}, "ground_state": {"method": "r²SCAN", "program": "dft", "energy_above_hull_meV_per_atom": 49, "magnetic_order": "none"}, "notes_on_the_results": {"notes": ["The plasma frequency is 4.62 eV in the ab plane and 3.81 along c, with a root mean square of 4.37. On their own k-mesh, these sums have 0.51 states per eV and atom at the Fermi level.", "The resistivity times λ is 14.3 × 10⁻¹⁶ Ω m² in the ab plane and 19.4 along c, with a harmonic mean of 15.6."]}, "run_times": {"this_property": ["r²SCAN single point with band energies (10 atoms, 256 k-points, bands at 50 k-points): 30 s on 4 vCPUs (Intel Xeon).", "r²SCAN single point with band energies, 4 runs (10 atoms, 256 k-points): from 13 s (bands at 115 k-points) to 19 s (bands at 320 k-points) on 16 vCPUs (Intel Xeon), summing to 64 s.", "BoltzTraP2, band interpolation and Boltzmann transport, 3 runs (10 atoms, 6 bands): from 5 s (50 irreducible k-points) to 6 s (252 irreducible k-points) on 4 vCPUs (AMD EPYC), summing to 17 s.", "Together these used 20 vCPU-minutes."]}}